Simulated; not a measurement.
{"formula": "CsRbNa2Br4", "space_group": "P2/m", "property": "refractive index and optical absorption", "method": {"name": "r²SCAN+rVV10 by independent particles, moved to HSE06's gap, without excitons, local fields, phonons or spin–orbit coupling", "program": "dft", "known_error": "In our tests on 54 crystals with direct gaps over 1.2 eV, it missed the refractive index measured below the gap by 3% on average, while Abbe numbers were about a quarter too high, and absorption near the edge was often only half the measured."}, "notes": ["The onsets rest on HSE06's gap, which is too narrow in such halides, and leave out excitons, which lower a real edge and so take back part of that error. In our tests on five, that gap lay from 1.5 eV under the measured edge of absorption to 0.3 above it.", "The remaining notes are on the crystal's structure and ground state.", "The gap of a halide in r²SCAN+rVV10 is typically 25 to 35% too narrow, by our tests."], "caution": "Some of these results are doubtful; see the notes after them.", "values": {"refractive_index_at_long_wavelengths": 1.66, "electronic_permittivity": 2.77, "refractive_index_at_589_nm": 1.69, "refractive_index_at_589_nm_by_polarisation": {"along b": 1.69, "along a": 1.69, "perpendicular to the ab plane": 1.7}, "birefringence_at_long_wavelengths": 0.012, "birefringence_at_589_nm": 0.014, "abbe_number": 36, "onset_of_direct_absorption_at_1_per_μm_eV": 5.3, "onset_above_band_gap_eV": 0.06, "onset_of_direct_absorption_at_10_per_μm_eV": 6.21, "direct_absorption_at_589_nm_per_μm": 0, "efficiency_of_an_ideal_solar_cell_0.5_μm_thick_by_direct_absorption_percent": 0.0}, "structure": {"cell": {"a": 7.78, "b": 4.477, "c": 8.156, "beta": 108.45}, "sites": [["Cs", "1a", 0, 0, 0], ["Rb", "1e", 0.5, 0.5, 0], ["Na", "1f", 0, 0.5, 0.5], ["Na", "1g", 0.5, 0, 0.5], ["Br", "2m", 0.243, 0, 0.7076], ["Br", "2n", 0.2731, 0.5, 0.2986]], "relaxed_in": "r²SCAN+rVV10", "starting_structure": "a calculated one from the Alexandria database"}, "ground_state": {"method": "r²SCAN+rVV10", "program": "dft", "energy_above_hull_meV_per_atom": 52, "magnetic_order": "none"}, "notes_on_the_results": {"notes": ["Every transition is moved up by 0.63 eV, which makes the least direct gap 5.24 eV, as in HSE06. That is also its band gap.", "The transition across r²SCAN+rVV10's least direct gap, at Γ, is allowed: its Kane energy 2|p|²/m is 2.52 eV, as a mean over polarisations. Another strong transition lies only 0.08 eV higher, and isn't counted.", "Some polarisation reaches 1 per μm at 5.25 eV, and at 5.33 eV all of them do, a spread of 0.08 eV. The first polarisation lies at 29° from c and the last along b, 90° apart.", "Up to 12 eV, the mean ε₂, smoothed by 0.1 eV, has peaks of 3.6 at 8.0 eV and 4.1 at 10.6 eV.", "Spin–orbit coupling, which is left out, narrows the least direct gap by 0.15 eV, and may move the onsets by as much."]}, "run_times": {"this_property": ["HSE06 single point with band energies (8 atoms, 30 k-points, bands at 7 k-points): 19 s on 16 vCPUs (Intel Xeon).", "r²SCAN+rVV10 single point with independent-particle optics (8 atoms, 60 k-points, 30-point k-mesh for the optics, 79 bands, k·p interpolation between the k-points): 69 s on 4 vCPUs (Intel Xeon).", "r²SCAN+rVV10 single point with independent-particle optics (8 atoms, 60 k-points, 1 k-point for the optics, 26 empty bands): 39 s on 4 vCPUs (Intel Xeon).", "Together these used 12 vCPU-minutes."]}}